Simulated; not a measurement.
{"formula": "HfZrO4", "space_group": "Cmmm", "property": "point defect", "of": {"defect": "interstitial H"}, "method": {"name": "DD-RSH-CAM supercell at one k-point, with the atoms relaxed from where r²SCAN left them after a search in PBEsol, and corrected for its size, with r²SCAN's changes of energy in a larger supercell of 144 atoms", "program": "VASP 6.6.1, with our DFT code for the band gap and the permittivities, and pydefect 0.10.1 for the correction", "known_error": "Hydrogen's levels were 0.13 eV from measured ones on average in eight semiconductors, though in wide gaps it came out deep where a shallow state is also seen; those tests had no larger supercell and no relaxation in the hybrid."}, "notes": ["Charges from +1 to −3 were calculated, in a supercell of 72 atoms whose images lie 9.7 Å apart. There, at one mean-value k-point, away from Γ, VASP relaxed 26 defect structures with PBEsol, and then, with r²SCAN, the best at each charge that the defect held. A relaxation stops, often at its first step in the second functional, once it is predicted to gain under 4 meV more in the first or 8 meV in the second, and that gain is counted. One that runs out of steps may have up to 50 meV left. The size correction (after Kumagai and Oba) uses a static permittivity of 27 to 32 by axis.", "The study in r²SCAN has these doubts. A charge more negative than −1 would be unusual for this defect, and isn't counted. Its last electrons may be trapped on the host's atoms beside it. Whether a charge more negative than −1 is stable isn't known, since that turns on an energy that this method can't give. The hybrid started only from its structures, so a level beside a charge of −2 isn't settled here either.", "Only its likeliest places were calculated, so a lower one may have been missed. Only the nearest neighbours are listed, so longer bonds may be left out.", "The remaining notes are on the crystal's structure and ground state.", "The gap in r²SCAN is typically 20 to 30% too narrow, by our tests."], "caution": "Some of these results are doubtful; see the notes after them.", "structure": {"cell": {"a": 6.856, "b": 6.871, "c": 3.238}, "sites": [["Hf", "2a", 0, 0, 0], ["Zr", "2c", 0.5, 0, 0.5], ["O", "4g", 0.3043, 0, 0], ["O", "4j", 0, 0.1935, 0.5]], "relaxed_in": "r²SCAN", "starting_structure": "a calculated one from the Materials Project"}, "values": {"host_band_gap_eV": 6.46, "stable_charges": [1, -1], "further_charges_may_be_stable": true, "transition_levels": [{"charges": "+1/-1", "above_valence_band_eV": 4.96, "below_conduction_band_eV": 1.49}]}, "ground_state": {"method": "r²SCAN", "program": "our DFT code", "energy_above_hull_meV_per_atom": 52, "magnetic_order": "none"}, "notes_on_the_results": {"notes": ["VASP then relaxed the perfect cell and six of the defect's structures in DD-RSH-CAM, on the same lattice. The perfect cell's atoms moved by up to 0.01 Å, which gained 0.03 eV, and the defect's structures were given the same moves beforehand. The valence-band top is the perfect cell's highest level, moved by r²SCAN's step from its k-point to the true top. The gap of 6.46 eV is DD-RSH-CAM's by our DFT code on r²SCAN's structure, plus the 0.01 eV by which relaxing widened it at the cell's k-point. These values leave out spin–orbit coupling, which hardly changes the ground state's gap. DD-RSH-CAM's share of exact exchange falls from 100% at short range to 22% at long range, which is the inverse of the crystal's electronic permittivity, and is half way between at 0.3 Å. Where a band edge is made of d levels whose shell isn't full, DD-RSH-CAM's gap can be far too wide: by 1 to 3 eV in the monoxides from MnO to NiO (Liu et al., 2020, J. Phys.: Condens. Matter 32, 015502). In our tests it is 0.7 eV too wide in TiO₂, whose shell is empty, and in LiCoO₂, whose cobalt has no moment, it is 6.5 eV where HSE06 gives 4.2.", "With r²SCAN, VASP also relaxed the states that are stable or nearly so in a larger supercell, of 144 atoms whose images lie 13.7 Å apart, and corrected them likewise. That changed their energies by −0.01 eV at +1, −0.01 eV at 0, −0.03 eV at −1, −0.06 eV at −2 and +0.15 eV at −3. DD-RSH-CAM wasn't run in that cell, and its energies at those charges are given the same changes. A still larger cell might move a level by up to as much again, either way.", "As the Fermi level rises through the gap, the defect's charge seems to go from +1 to −1, then −2, then −3. (+1/−1) lies 4.96 eV above the valence-band top and 1.49 eV below the conduction-band bottom. It takes more than one electron at once (negative U), and there the charge 0 lies 0.91 eV higher. (−1/−2) isn't settled, and came out 5.84 eV above the valence-band top and 0.61 eV below the conduction-band bottom. (−2/−3) isn't settled, and came out 6.30 eV above the valence-band top and 0.16 eV below the conduction-band bottom.", "Counting from the valence-band top, the study from r²SCAN's energies, in HSE06's gap of 5.3 eV, has (+1/−1) at 3.96 eV; (−1/−2) at 4.91 eV; (−2/−3) at 5.23 eV. That puts (+1/−1) 1.33 eV, (−1/−2) 0.39 eV and (−2/−3) 0.06 eV below HSE06's conduction-band bottom. Not all of that study's levels are settled.", "At a charge of +1, it has 1 O at 0.97 Å. At a charge of −1, it has 1 Hf at 1.90 Å, 2 Zr at 2.04 Å and 4 O at 2.06 to 2.31 Å. At a charge of −2, with one unpaired electron and 83% of the atoms' spin on two Zr, it has 1 Hf at 1.91 Å, 2 Zr at 2.03 to 2.06 Å and 3 O at 2.09 to 2.12 Å. At a charge of −3, it has 2 Hf at 2.02 to 2.43 Å, 4 O at 2.16 to 2.46 Å and 2 Zr at 2.24 to 2.34 Å, and one O atom has moved 0.9 Å away from it.", "The defect's own relaxation in DD-RSH-CAM gained 0.04 eV at +1, 0.03 eV at 0, 0.03 eV at −1, 0.06 eV at −2 and 0.06 eV at −3.", "From H₂ gas at 1000 K and 1 bar, whatever else that would form, H⁺ costs −3.03 eV with the Fermi level at the valence-band top.", "The following capture's numbers are only for information, and aren't settled, since one of its two states isn't counted as stable. At a charge of −2 the defect can capture a hole from the valence-band top, which frees 5.84 eV. The atoms then move, by 1.6 amu^½ Å in mass-weighted distance, and give 0.91 eV to phonons, so the emission peaks at 4.94 eV. Of that relaxation, 0.36 eV is the correction for the cell's size, mostly for the ions' polarisation beyond it. The motion and its forces are only those within the cell. By the forces that set off that motion, the phonons' mean energy is 84 meV, and so the Huang–Rhys factor is 11. That makes the band 0.65 eV wide at half its height in the cold, and 0.68 eV at 300 K. The two states' parabolas cross 6.7 eV up, which is the classical barrier to capture without light. Any error in DD-RSH-CAM's gap passes into these energies.", "That near the conduction-band bottom, and at so high a charge, (−2/−3) may not lie in the gap at all, given the error of the correction for the cell's size.", "The remaining notes are on the crystal's structure and ground state.", "Another structure of this formula, one from the Materials Project in space group I4_1md, lies 15 meV per atom below the crystal."]}, "run_times": {"this_property": ["Our DFT code, r²SCAN DFPT permittivity and Born charges with their ground state (6 atoms, 128 k-points, 128-point k-mesh for the density and further k-points of its own for the field's response): 17 s on 4 vCPUs (AMD EPYC).", "Our DFT code, RPA@r²SCAN dielectric matrix at one q-point with its ground state (6 atoms, 8 k-points, 685 empty bands, 150 eV screening cutoff): 9 s on 4 vCPUs (AMD EPYC).", "Our DFT code, DD-RSH-CAM single point (6 atoms, 64 k-points): 13 s on 16 vCPUs (AMD EPYC).", "Our DFT code, r²SCAN single point (6 atoms, 128 k-points): 6 s on 4 vCPUs (AMD EPYC).", "Our DFT code, HSE06 single point (6 atoms, 64 k-points): 6 s on 16 vCPUs (AMD EPYC).", "Our DFT code, r²SCAN single point with band energies (6 atoms, 216 k-points, bands at 4 k-points): 4 s on 4 vCPUs (AMD EPYC).", "Our DFT code, r²SCAN DFPT Γ-point phonons, permittivity and Born charges with their ground state (6 atoms, 128 k-points, 128-point k-mesh for the density and further k-points of its own for the field's response): 28 s on 4 vCPUs (AMD EPYC).", "pydefect, finite-size charge corrections, 46 runs: 2 to 3 s each on 4 vCPUs, summing to 1.7 min.", "Its runs, timed or not, include those on the perfect crystal, and the semilocal search for the defect's structures."]}}